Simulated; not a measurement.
{"formula": "LiCa2C3H", "space_group": "P4/mbm", "property": "infrared spectrum", "method": {"name": "r²SCAN, from the harmonic vibrations at Γ and the Born charges", "program": "dft", "known_error": "In our tests of r²SCAN on 200 measured infrared and Raman lines of 41 crystals, half of the frequencies were within 1.6% and nine in ten within 7%, soft ones worst, but no intensity was compared with a measurement."}, "notes": ["Only a few kinds of bond are examined in naming a mode's motion, so it may also stretch others.", "The lines are at their harmonic, transverse frequencies. Stability away from Γ wasn't calculated. Intensities are areas, averaged over directions and for a mole of the formula as it's written. A relative one has the largest as 100, and is null where symmetry forbids the line. Brackets give the direction of the field that is absorbed. Only the main shares of the kinetic energy are given.", "The remaining notes are on the crystal's structure and ground state.", "The gap in r²SCAN is typically 20 to 30% too narrow, by our tests."], "caution": "Some of these results are doubtful; see the notes after them.", "values": {"infrared_active_lines": 13, "strongest_line_cm-1": 1762, "its_intensity_km_per_mol": 3600, "total_intensity_km_per_mol": 10842, "highest_polar_longitudinal_frequency_cm-1": 1810, "lines": [{"frequency_cm-1": 86, "symmetry": "Eu (⊥ c)", "relative_intensity": 22, "raman_active": false, "kinetic_energy": "Li 42%, Ca 29%, C 29%"}, {"frequency_cm-1": 138, "symmetry": "B1g", "relative_intensity": null, "raman_active": true, "kinetic_energy": "Ca 99%"}, {"frequency_cm-1": 158, "symmetry": "Eg", "relative_intensity": null, "raman_active": true, "kinetic_energy": "Ca 60%, C 40%"}, {"frequency_cm-1": 160, "symmetry": "Eu (⊥ c)", "relative_intensity": 1, "raman_active": false, "kinetic_energy": "Li 61%, C 22%, Ca 17%"}, {"frequency_cm-1": 174, "symmetry": "B1u", "relative_intensity": null, "raman_active": false, "kinetic_energy": "Ca 98%"}, {"frequency_cm-1": 179, "symmetry": "A2g", "relative_intensity": null, "raman_active": false, "kinetic_energy": "Ca 70%, C 30%"}, {"frequency_cm-1": 194, "symmetry": "B1g", "relative_intensity": null, "raman_active": true, "kinetic_energy": "C 99%", "motion": "turns C₃ groups"}, {"frequency_cm-1": 224, "symmetry": "A1g", "relative_intensity": null, "raman_active": true, "kinetic_energy": "Ca 100%"}, {"frequency_cm-1": 250, "symmetry": "Eg", "relative_intensity": null, "raman_active": true, "kinetic_energy": "C 60%, Ca 40%", "motion": "turns C₃ groups"}, {"frequency_cm-1": 256, "symmetry": "Eu (⊥ c)", "relative_intensity": 3, "raman_active": false, "kinetic_energy": "Li 54%, Ca 35%"}, {"frequency_cm-1": 278, "symmetry": "Eu (⊥ c)", "relative_intensity": 32, "raman_active": false, "kinetic_energy": "C 48%, Ca 45%"}, {"frequency_cm-1": 291, "symmetry": "B1u", "relative_intensity": null, "raman_active": false, "kinetic_energy": "C 100%", "motion": "shifts C₃ groups"}, {"frequency_cm-1": 301, "symmetry": "A2u (∥ c)", "relative_intensity": 31, "raman_active": false, "kinetic_energy": "C 66%, Ca 32%", "motion": "shifts C₃ groups"}, {"frequency_cm-1": 315, "symmetry": "B2g", "relative_intensity": null, "raman_active": true, "kinetic_energy": "Ca 100%"}, {"frequency_cm-1": 320, "symmetry": "Eu (⊥ c)", "relative_intensity": 0, "raman_active": false, "kinetic_energy": "C 61%, Li 30%", "motion": "shifts C₃ groups"}, {"frequency_cm-1": 337, "symmetry": "A2g", "relative_intensity": null, "raman_active": false, "kinetic_energy": "C 70%, Ca 30%", "motion": "turns C₃ groups"}, {"frequency_cm-1": 396, "symmetry": "A1u", "relative_intensity": null, "raman_active": false, "kinetic_energy": "Li 96%"}, {"frequency_cm-1": 417, "symmetry": "A2u (∥ c)", "relative_intensity": 2, "raman_active": false, "kinetic_energy": "Li 89%"}, {"frequency_cm-1": 661, "symmetry": "Eu (⊥ c)", "relative_intensity": 0, "raman_active": false, "kinetic_energy": "C 98%", "motion": "bends C₃ groups"}, {"frequency_cm-1": 673, "symmetry": "B1u", "relative_intensity": null, "raman_active": false, "kinetic_energy": "C 98%", "motion": "bends C₃ groups"}, {"frequency_cm-1": 675, "symmetry": "A2u (∥ c)", "relative_intensity": 0, "raman_active": false, "kinetic_energy": "C 98%", "motion": "bends C₃ groups"}, {"frequency_cm-1": 732, "symmetry": "Eu (⊥ c)", "relative_intensity": 81, "raman_active": false, "kinetic_energy": "H 98%"}, {"frequency_cm-1": 810, "symmetry": "Eu (⊥ c)", "relative_intensity": 11, "raman_active": false, "kinetic_energy": "H 96%"}, {"frequency_cm-1": 1103, "symmetry": "A1u", "relative_intensity": null, "raman_active": false, "kinetic_energy": "H 96%"}, {"frequency_cm-1": 1106, "symmetry": "A2u (∥ c)", "relative_intensity": 17, "raman_active": false, "kinetic_energy": "H 96%"}, {"frequency_cm-1": 1191, "symmetry": "A1g", "relative_intensity": null, "raman_active": true, "kinetic_energy": "C 100%", "motion": "stretches C–C symmetrically"}, {"frequency_cm-1": 1192, "symmetry": "B2g", "relative_intensity": null, "raman_active": true, "kinetic_energy": "C 100%", "motion": "stretches C–C symmetrically"}, {"frequency_cm-1": 1762, "symmetry": "Eu (⊥ c)", "relative_intensity": 100, "raman_active": false, "kinetic_energy": "C 99%", "motion": "stretches C–C antisymmetrically"}]}, "structure": {"cell": {"a": 6.792, "c": 3.75}, "sites": [["Li", "2a", 0, 0, 0], ["Ca", "4h", 0.1815, 0.6815, 0.5], ["C", "2d", 0, 0.5, 0], ["C", "4g", 0.3624, 0.8624, 0], ["H", "2b", 0, 0, 0.5]], "relaxed_in": "r²SCAN", "starting_structure": "a measured one from the Crystallography Open Database"}, "ground_state": {"method": "r²SCAN", "program": "dft", "energy_above_hull_meV_per_atom": 0, "magnetic_order": "none"}, "notes_on_the_results": {"notes": ["By symmetry, the optical modes are 2A1g + 2B1g + 2B2g + 2Eg, seen in Raman spectra alone; 4A2u + 9Eu, seen in infrared spectra alone; and 2A1u + 2A2g + 3B1u, seen in neither.", "The second strongest line, at 732 cm⁻¹, is 81% as strong as the strongest, so a small error could make them change places.", "The Born charges, as means over directions and each element's atoms, are 1.13 for Li, 2.23 for Ca, −1.51 for C and −1.04 for H. A line's dipole needn't follow from the mean Born charges, since their principal values run from 1.15 to 2.93 for Ca and from −4.16 to 4.50 for C."]}, "run_times": {"this_property": ["r²SCAN DFPT Γ-point phonons, permittivity and Born charges with their ground state (14 atoms, 80 k-points, further k-points of its own for the field's response): 19 s on 16 vCPUs (AMD EPYC).", "r²SCAN DFPT Γ-point phonons with their ground state (14 atoms, 350 k-points): 35 s on 16 vCPUs (AMD EPYC).", "Together these used 14 vCPU-minutes."]}}